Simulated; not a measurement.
{"formula": "CaRhPdSn2", "space_group": "P4/nmm", "property": "plasma frequency and Fermi velocity", "method": {"name": "r²SCAN", "program": "The DFT code and BoltzTraP2 26.3.1", "known_error": "In our tests on 28 metals, its plasma frequencies missed the measured ones by 13% in the median and were mostly too high, most of all in the magnets Fe and FeSn, at 1.7 and 2.6 times the measured."}, "notes": ["BoltzTraP2 interpolated the bands from 252 irreducible k-points. The sums over the Fermi surface are at 300 K, without spin–orbit coupling. The plasma frequency is Drude's, unscreened. All electrons are taken to have one mean free path λ, which isn't calculated. Correlations that make electrons heavier are left out."], "values": {"plasma_frequency_eV": 4.33, "rms_fermi_velocity_1e5_m_per_s": 6.77, "resistivity_times_mean_free_path_1e-16_ohm_m2": 18.9, "lowest_plasma_frequency_eV": 3.32, "highest_plasma_frequency_eV": 4.76, "resistivity_times_mean_free_path_along_best_axis_1e-16_ohm_m2": 15.4, "resistivity_times_mean_free_path_along_worst_axis_1e-16_ohm_m2": 34.3}, "structure": {"origin_choice": 2, "cell": {"a": 4.397, "c": 11.22}, "sites": [["Ca", "2c", 0.25, 0.25, 0.2412], ["Rh", "2a", 0.75, 0.25, 0], ["Pd", "2c", 0.25, 0.25, 0.6411], ["Sn", "2b", 0.75, 0.25, 0.5], ["Sn", "2c", 0.25, 0.25, 0.8756]], "relaxed_in": "r²SCAN", "starting_structure": "a calculated one from the Open Quantum Materials Database"}, "ground_state": {"method": "r²SCAN", "program": "dft", "energy_above_hull_meV_per_atom": 10, "magnetic_order": "none"}, "notes_on_the_results": {"notes": ["The plasma frequency is 4.76 eV in the ab plane and 3.32 along c, with a root mean square of 4.33. On their own k-mesh, these sums have 0.34 states per eV and atom at the Fermi level.", "The resistivity times λ is 15.4 × 10⁻¹⁶ Ω m² in the ab plane and 34.3 along c, with a harmonic mean of 18.9."]}, "run_times": {"this_property": ["r²SCAN single point with band energies (10 atoms, 196 k-points, bands at 50 k-points): 19 s on 4 vCPUs (AMD EPYC).", "r²SCAN single point with band energies, 4 runs (10 atoms, 196 k-points): from 11 s (bands at 105 k-points) to 17 s (bands at 320 k-points) on 16 vCPUs (AMD EPYC), summing to 55 s.", "BoltzTraP2, band interpolation and Boltzmann transport, 3 runs (10 atoms, 7 bands): from 5 s (252 irreducible k-points) to 6 s (105 irreducible k-points) on 4 vCPUs (AMD EPYC), summing to 17 s.", "Together these used 17 vCPU-minutes."]}}